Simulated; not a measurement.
{"formula": "OsP2", "space_group": "Pnnm", "property": "each d shell's own U and V, and the gap and moments with them", "method": {"name": "linear response for U and V, starting from the crystal as relaxed in r²SCAN", "program": "dft", "settings": {"element": "Os"}, "run_in": "PBEsol+U+V", "as_run": ["The DFT code calculated U and V by linear response in PBEsol, without spin and with no atom moved, and repeated that until they were self-consistent."], "by_quantity": ["band gap: PBEsol with its own U and V"], "in_general": "U, the repulsion within a d shell, and V, that with the ligands' p shells, come from their occupations' response to shifted levels, self-consistently in PBEsol, on the ground state's structure and magnetic order. A U belongs to its functional and orbitals, here the 2+ ions'. Gaps missed measured ones by 0.7 eV on average. A 3d oxide's valence top can be falsely O p, as in LiCoO₂. The DFT code calculates the states, their responses and each U and V. Our own scripts take means, gaps and orbitals' shares from its outputs, and the middle of any V that it gives only as a range.", "caveats": ["U and V are calculated, but the orbitals on which they act were chosen here partly for giving gaps nearer to some measured ones, perhaps including this crystal's."]}, "notes": ["The DFT code calculated U and V by linear response in PBEsol, without spin and with no atom moved, and repeated that until they were self-consistent."], "structure": {"cell": {"a": 5.101, "b": 5.909, "c": 2.943}, "sites": [["Os", "2a", 0, 0, 0], ["P", "4g", 0.1633, 0.3729, 0]], "relaxed_in": "r²SCAN", "starting_structure": "a measured one from the Crystallography Open Database"}, "values": {"mean_U_by_linear_response_in_eV": 4.61, "mean_V_to_the_ligands_by_linear_response_in_eV": 0.44, "band_gap_by_PBEsol+U+V_in_eV": 0.85, "largest_moment_of_an_atom_by_PBEsol+U+V_in_μB": 0, "d_share_of_the_valence-band_top_by_PBEsol+U+V_in_%": 4}, "notes_on_the_results": {"notes": ["U: Os 4.61 eV. V: Os–P 0.48 eV at 2.36 Å and 0.42 eV at 2.38 Å.", "Raising the d levels of one Os atom drives electrons out of its shell at 0.504 per eV with the potential held, and at 0.160 once the other electrons have responded. U is roughly the difference of those two rates' reciprocals.", "Occupations of the natural d orbitals, out of 1: Os, 6.99 electrons, 0.88, 0.86, 0.62 × 2, 0.52 of each spin.", "Band gap: U and V give 0.85 eV, the same U alone gives 0.77 eV, and plain PBEsol gives 0.75 eV.", "Within 0.3 eV of the k-mesh's band edges, the valence band is 88% P p and 4% Os d, and the conduction band 98% P p. Here d is counted on the 2+ ions' orbitals."]}, "run_times": {"this_calculation": ["PBEsol+U+V self-consistent Hubbard parameters by DFPT with ground states and bands (6 atoms, 16 k-points, 8-point q-mesh): 94 s on 4 vCPUs (Intel Xeon)."]}}